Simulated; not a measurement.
{"reaction": "[Sc(iBu)3]2 → 2 Sc(iBu)3", "what": "Splitting the dimer of triisobutylscandium, in the gas", "ligands": {"iBu": "isobutyl"}, "about": "Each species is calculated as one uncharged molecule in vacuum, in its lowest form found, whatever its form in a real solid, liquid or vapour. Molecules are chosen to fill series, and some have never been made.", "series": ["Splitting the dimer of M(iBu)3, in the gas", "Splitting the dimer of ScZ3, in the gas"], "method": {"program": "The DFT code, in Gaussian basis sets, with all electrons and scalar relativity (X2C).", "structures": "Shapes, conformers and spins were searched with the learned potential OrbMol-v2. The lowest few of each spin were then relaxed in PBE0-D3(BJ), which also gave the harmonic vibrations. That used x2c-TZVPPall on C and H, and the energies' basis on other atoms.", "energies": "Single points on those structures, each with a search for lower electronic states, in x2c-TZVPPall (quadruple zeta from K on) with added diffuse functions, and with no counterpoise correction. Open shells are unrestricted, and so is a singlet where that lowers it. Each species has the spin that is lowest in ωB97M-V, which is the main method. ωB97M(2) is a double hybrid.", "thermal_terms": "An ideal gas at 1 bar, of rigid rotors with PBE0-D3(BJ)'s unscaled harmonic vibrations. The entropy of modes under about 100 cm⁻¹ is damped by Grimme's formula. Only one conformer counts, so entropies and free energies of floppy molecules are rough. All the methods share these terms, and the spin–orbit shift.", "charges_and_bond_orders": "Intrinsic charges and spin populations come from the DFT code's own form of intrinsic atomic orbitals, and bond orders are Wiberg–Mayer indices in similar orbitals.", "spin_orbit_coupling": "Only degenerate radicals' first-order lowering is counted, from their PBE0 orbitals, or for a free atom from the DFT code's built-in PBE atom."}, "check_against_measurements": "This reaction counts as unchecked, as the check had too few cases like it. On 20 measured enthalpies of splitting dimers (halides of Li, Na, K, Al, Ga, In, Sn and Fe, and Al2Me6), ωB97M-V is off by a mean of 5 kJ/mol (3.1%), and passes the marks that were set beforehand.", "check_of_the_search": "Of 139 random reactions that were searched again, with 2.5 times the effort and other random starts, 0 of 263 species and 2 of 32 saddles came out over 4 kJ/mol lower. The largest fall in a barrier was 41 kJ/mol (13%). The reaction enthalpies moved by a mean of 0.1 kJ/mol (0.04%). That leaves out 1 whose repeat hadn't ended.", "products_less_reactants": {"enthalpy_at_298_K_kJ_per_mol": {"ωB97M-V": 191.0, "PBE0-D3(BJ)": 190.2, "r²SCAN-D4": 174.2, "ωB97M(2)": 194.5}, "agreement": "The 4 values agree on its sign. They span 20 kJ/mol, or 11% of ωB97M-V's.", "its_parts_kJ_per_mol": {"ωB97M-V electronic energy": 201.5, "spin–orbit shift": 0.0, "PBE0-D3(BJ) zero-point energy": -8.2, "heating to 298 K": -2.3}, "PBE0-D3(BJ)_entropy_at_298_K_J_per_mol_K": 220, "ωB97M-V_Gibbs_energy_at_1_bar_kJ_per_mol": {"298 K": 125, "500 K": 77, "700 K": 30}, "D3(BJ)_dispersion's_part_of_PBE0's_value_kJ_per_mol": 51.3}, "ceilings_on_the_rate": {"method": "A rough ceiling, as no path was searched: the equilibrium constant, times the rate at which the two products would rejoin if every collision of hard spheres 5 Å across did so, and at most kT/h. A barrier to rejoining, a change of spin or the need to line up makes the real rate lower, perhaps by powers of ten. It's the forward rate alone, in the high-pressure limit, so a small molecule at a reactor's pressure can be far slower, and a surface far faster. The rates aren't checked against measurements, and an error of 10 kJ/mol changes one 8-fold at 300 °C. The methods share their entropies, whose error can be tenfold too, and isn't in the spread.", "200 °C": {"log10_of_the_rate_per_s": {"ωB97M-V": 0.0, "PBE0-D3(BJ)": 0.1, "r²SCAN-D4": 1.9, "ωB97M(2)": -0.4}, "spread_across_methods_in_powers_of_ten": 2.2, "in_ωB97M-V": {"set_by": "the products' parting", "ΔH_kJ_per_mol": 189, "log10_of_the_prefactor_of_exp(−ΔH/RT)_per_s": 20.8}}, "300 °C": {"log10_of_the_rate_per_s": {"ωB97M-V": 3.8, "PBE0-D3(BJ)": 3.8, "r²SCAN-D4": 5.3, "ωB97M(2)": 3.4}, "spread_across_methods_in_powers_of_ten": 1.9, "in_ωB97M-V": {"set_by": "the products' parting", "ΔH_kJ_per_mol": 187, "log10_of_the_prefactor_of_exp(−ΔH/RT)_per_s": 20.8}}, "400 °C": {"log10_of_the_rate_per_s": {"ωB97M-V": 6.4, "PBE0-D3(BJ)": 6.5, "r²SCAN-D4": 7.7, "ωB97M(2)": 6.1}, "spread_across_methods_in_powers_of_ten": 1.6, "in_ωB97M-V": {"set_by": "the products' parting", "ΔH_kJ_per_mol": 186, "log10_of_the_prefactor_of_exp(−ΔH/RT)_per_s": 20.8}}}, "species": [{"species": "[Sc(iBu)3]2", "name": "triisobutylscandium dimer", "formula": "C24H54Sc2", "spin": "singlet", "starts_relaxed": {"by the learned potential": 124, "by DFT, until clearly higher": 3}, "in_PBE0-D3(BJ)": {"bonds_to_the_centre": [{"ligand": "iBu", "count": 2, "binds": "bridging", "distances_Å": {"Sc–C": [2.3, 2.348]}, "sum_of_those_bonds'_orders": 0.82, "ligand's_intrinsic_charge_e": -0.35}, {"ligand": "iBu", "count": 2, "distances_Å": {"Sc–C": 2.211}, "bond_order": 0.75, "relaxed_force_constant_N_per_m": 142, "ligand's_intrinsic_charge_e": -0.47}, {"ligand": "iBu", "count": 2, "distances_Å": {"Sc–C": 2.184}, "bond_order": 0.74, "relaxed_force_constant_N_per_m": 160, "ligand's_intrinsic_charge_e": -0.43}], "angles_degrees": {"C–Sc–C": [97, 108, 110, 112, 121]}, "distance_between_the_centres_Å": 3.086, "bond_order_between_the_centres": 0.1, "centre's_charge_e": {"intrinsic": 1.24, "Bader": 1.86}, "dipole_moment_D": 0.02, "highest_filled_level_eV": -5.95, "orbital_gap_eV": 5.32, "zero_point_energy_kJ_per_mol": 1890.1, "entropy_at_298_K_J_per_mol_K": 973, "strongest_harmonic_infrared_bands_[cm⁻¹,km/mol]": [[412, 155], [2740, 241], [3036, 176], [3091, 167], [3111, 245]], "atoms_Å": "Sc 0.000 0.000 0.000; C 1.127 0.269 4.306; C 0.252 1.272 3.567; C 0.664 2.703 3.888; C 0.245 0.986 2.063; H 0.829 -0.761 4.103; H 1.078 0.426 5.384; H 2.167 0.387 3.989; H -0.775 1.185 3.999; H 0.628 2.894 4.963; H 1.685 2.878 3.543; H 0.012 3.423 3.391; H 1.280 0.704 1.798; H 0.039 1.926 1.520; C 2.522 -3.819 -0.364; C 1.458 -2.850 0.142; C 1.456 -2.826 1.665; C 1.625 -1.440 -0.422; H 3.516 -3.480 -0.056; H 2.515 -3.872 -1.454; H 2.374 -4.830 0.027; H 0.485 -3.248 -0.181; H 0.651 -2.202 2.064; H 2.399 -2.418 2.039; H 1.332 -3.825 2.090; H 1.721 -1.486 -1.519; H 2.589 -1.035 -0.073; C 1.487 3.442 -0.672; C 1.417 2.015 -1.195; C 2.371 1.808 -2.364; C -0.014 1.578 -1.509; H 0.806 3.594 0.169; H 1.193 4.138 -1.462; H 2.495 3.705 -0.341; H 1.850 1.381 -0.377; H 2.345 0.773 -2.710; H 2.077 2.450 -3.198; H 3.402 2.047 -2.093; H -0.095 1.176 -2.524; H -0.720 2.408 -1.423; Sc -1.705 -0.223 2.562; C -2.831 -0.503 -1.745; C -1.953 -1.501 -1.001; C -2.363 -2.934 -1.317; C -1.949 -1.210 0.501; H -2.535 0.528 -1.546; H -2.780 -0.665 -2.823; H -3.870 -0.623 -1.429; H -0.927 -1.415 -1.433; H -2.326 -3.130 -2.391; H -3.385 -3.109 -0.971; H -1.711 -3.651 -0.816; H -2.984 -0.927 0.765; H -1.742 -2.147 1.048; C -4.210 3.601 2.925; C -3.155 2.625 2.415; C -3.158 2.602 0.892; C -3.330 1.216 2.979; H -5.207 3.270 2.620; H -4.200 3.653 4.016; H -4.057 4.612 2.534; H -2.178 3.017 2.735; H -2.359 1.972 0.491; H -4.105 2.199 0.521; H -3.029 3.600 0.467; H -3.422 1.264 4.077; H -4.297 0.818 2.634; C -3.210 -3.660 3.237; C -3.133 -2.233 3.759; C -4.083 -2.020 4.928; C -1.699 -1.803 4.070; H -2.533 -3.816 2.394; H -2.918 -4.356 4.027; H -4.221 -3.918 2.909; H -3.564 -1.597 2.940; H -4.052 -0.985 5.274; H -3.792 -2.663 5.763; H -5.117 -2.254 4.659; H -1.613 -1.404 5.086; H -0.996 -2.635 3.979"}}, {"species": "Sc(iBu)3", "name": "triisobutylscandium", "formula": "C12H27Sc", "spin": "singlet", "starts_relaxed": {"by the learned potential": 56, "by DFT, until clearly higher": 2}, "in_PBE0-D3(BJ)": {"bonds_to_the_centre": [{"ligand": "iBu", "count": 3, "distances_Å": {"Sc–C": 2.188}, "bond_order": 0.7, "relaxed_force_constant_N_per_m": 160, "ligand's_intrinsic_charge_e": -0.43}], "angles_degrees": {"C–Sc–C": [117, 120, 121]}, "centre's_charge_e": {"intrinsic": 1.26, "Bader": 1.83}, "dipole_moment_D": 1.4, "highest_filled_level_eV": -5.83, "orbital_gap_eV": 5.23, "zero_point_energy_kJ_per_mol": 940.9, "entropy_at_298_K_J_per_mol_K": 597, "strongest_harmonic_infrared_bands_[cm⁻¹,km/mol]": [[2548, 208], [2562, 156], [3037, 175], [3112, 143], [3122, 134]], "atoms_Å": "Sc 0.000 0.000 0.000; C -2.510 -2.566 -0.338; C -1.062 -2.276 -0.707; C -0.345 -3.533 -1.179; C -0.915 -1.097 -1.656; H -3.008 -1.668 0.033; H -3.049 -2.907 -1.225; H -2.588 -3.339 0.431; H -0.579 -2.057 0.304; H -0.359 -4.321 -0.421; H 0.696 -3.324 -1.434; H -0.835 -3.914 -2.078; H -1.885 -0.740 -2.010; H -0.291 -1.335 -2.520; C -1.197 3.300 1.145; C -1.602 1.948 0.577; C -3.026 1.965 0.039; C -1.343 0.788 1.531; H -0.161 3.284 1.490; H -1.832 3.541 2.000; H -1.297 4.098 0.405; H -0.966 1.868 -0.365; H -3.161 2.731 -0.727; H -3.720 2.168 0.857; H -3.295 1.000 -0.396; H -0.885 1.127 2.463; H -2.259 0.243 1.766; C 2.023 -1.097 1.646; C 2.356 -0.789 0.185; C 3.754 -1.283 -0.166; C 2.068 0.675 -0.131; H 2.691 -0.527 2.296; H 1.005 -0.801 1.962; H 2.126 -2.158 1.876; H 1.683 -1.432 -0.443; H 4.492 -0.743 0.431; H 3.873 -2.354 0.025; H 3.971 -1.093 -1.218; H 2.509 1.331 0.624; H 2.451 0.950 -1.118"}}], "notes_on_the_results": {"remarks": ["The dimer is bridged by 2 iBu."]}, "run_times": ["search over shapes, conformers and spins, with the learned potential OrbMol-v2, 2 runs (40 to 80 atoms): 792 to 2,343 s each on 4 vCPUs (AMD EPYC, Intel Xeon).", "PBE0-D3(BJ) relaxations and vibrations, in the DFT code (80 atoms): 202 s on one H200.", "single points in four functionals, with PBE0's charges and bond orders, in the DFT code (80 atoms): 65 s on one H200.", "PBE0-D3(BJ) relaxations and vibrations, in the DFT code (40 atoms): 499 s on 16 vCPUs (AMD EPYC).", "single points in four functionals, with PBE0's charges and bond orders, in the DFT code (40 atoms): 318 s on 16 vCPUs (AMD EPYC)."]}